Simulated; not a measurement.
{"formula": "RuCuAl2", "space_group": "P4/mmm", "property": "Bader charges", "method": {"name": "r²SCAN, with Bader's analysis of the density", "program": "our DFT code", "known_error": "In our tests on over 100 crystals, our DFT code's and VASP's mean charges of an element differed by 0.01 e in the median, and by about 0.3 e at most, in perchlorates, where our DFT code's match a calculation with all the electrons."}, "notes": ["A Bader charge is not an oxidation state: in a salt it's usually smaller, and in an alloy it also counts how the atoms share the space.", "Our own script averages the atoms' charges, and gives any maximum of the density on a bond between two like atoms of a non-metal or metalloid to those atoms.", "Electrons between the atoms, as in an electride, count as an atom's unless the density has a maximum there."], "values": {"mean_charges_e": {"Ru": -2.75, "Cu": -1.06, "Al": 1.9}, "mean_basin_volumes_Å3": {"Ru": 24.4, "Cu": 15.9, "Al": 5.9}}, "structure": {"cell": {"a": 4.152, "c": 3.023}, "sites": [["Ru", "1a", 0, 0, 0], ["Cu", "1c", 0.5, 0.5, 0], ["Al", "2e", 0, 0.5, 0.5]], "relaxed_in": "r²SCAN", "starting_structure": "a calculated one from the Alexandria database"}, "ground_state": {"method": "r²SCAN", "program": "our DFT code", "energy_above_hull_meV_per_atom": 35, "magnetic_order": "none"}, "run_times": {"this_property": ["Our DFT code, r²SCAN single point with Bader charges (4 atoms, 3,840 k-points): 25 s on 4 vCPUs (Intel Xeon)."]}}